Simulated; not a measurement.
{"formula": "LiMg4Os2H13", "space_group": "P6_3/mmc", "property": "point defect", "of": {"defect": "Mg vacancy", "site": ["Mg", "4e", 0, 0, 0.1493]}, "method": {"name": "HSE06 supercell at one k-point, with the atoms held where r²SCAN left them after a search in PBEsol, and corrected for its size", "program": "VASP 6.6.1, with our DFT code for the band gap and the permittivities, and pydefect 0.10.1 for the correction"}, "notes": ["At a charge of 0 or above, the vacancy's holes can bond the anions around it in many ways. So further starting structures brought those anions together, or moved one towards the empty site. The most promising new structures, if any, were also relaxed in r²SCAN, and count where it finds them clearly lower. A still lower one isn't ruled out.", "In such a compound of Os, HSE06's gap may be too wide as well as too narrow, and the levels' depths err with it.", "The remaining notes are on the crystal's structure and ground state.", "The gap in r²SCAN is typically 20 to 30% too narrow, by our tests.", "With spin–orbit coupling a gap in r²SCAN is usually too narrow, so it needn't be nearer the real one than the gap without."], "caution": "Some of these results are doubtful; see the notes after them.", "structure": {"cell": {"a": 4.696, "c": 18.359}, "sites": [["Li", "2c", "1/3", "2/3", 0.25], ["Mg", "4e", 0, 0, 0.1493], ["Mg", "4f", "1/3", "2/3", 0.5525], ["Os", "4f", "1/3", "2/3", 0.1046], ["H", "2b", 0, 0, 0.25], ["H", "12k", 0.1648, 0.3296, 0.0514], ["H", "12k", 0.4992, 0.9984, 0.1604]], "relaxed_in": "r²SCAN", "starting_structure": "a calculated one from the Materials Project"}, "values": {"host_band_gap_eV": 4.59, "stable_charges": [2, 0, -2], "further_charges_may_be_stable": true, "transition_levels": [{"charges": "+2/0", "above_valence_band_eV": 1.5, "below_conduction_band_eV": 3.09}, {"charges": "0/-2", "above_valence_band_eV": 2.63, "below_conduction_band_eV": 1.96}]}, "ground_state": {"method": "r²SCAN", "program": "our DFT code", "energy_above_hull_meV_per_atom": 0, "magnetic_order": "none"}, "notes_on_the_results": {"notes": ["Charges from +2 to −2 were calculated, in a supercell of 160 atoms whose images lie 9.4 Å apart. There, at one mean-value k-point, away from Γ, VASP relaxed 27 defect structures with PBEsol, and then, with r²SCAN, the best at each charge that the defect held. A relaxation stops, often at its first step in the second functional, once it is predicted to gain under 4 meV more in the first or 8 meV in the second, and that gain is counted. One that runs out of steps may have up to 50 meV left. The size correction (after Kumagai and Oba) uses a static permittivity of 8.5 to 18.9 by axis. Of two sites it is on the one that is lowest at a charge of −2, by 0.16 eV in PBEsol. Its other charges were started only there, and on another site its levels may differ.", "VASP then ran HSE06 on five of the defect's structures and on the perfect cell, with the atoms held. Those are the states that were stable in r²SCAN or might become so, and the hybrid hasn't tested any other charge. The valence-band top is the perfect cell's highest level, moved by r²SCAN's step from its k-point to the true top, and the gap of 4.6 eV is HSE06's by our DFT code. These values leave out spin–orbit coupling, which narrows the ground state's gap by 0.13 eV.", "As the Fermi level rises through the gap, the defect's charge goes from +2 to 0, then −2. (+2/0) lies 1.50 eV above the valence-band top and 3.09 eV below the conduction-band bottom. It takes more than one electron at once (negative U), and there the charge +1 lies 0.34 eV higher. (0/−2) lies 2.63 eV above the valence-band top and 1.96 eV below the conduction-band bottom. It takes more than one electron at once (negative U), and there the charge −1 lies 1.29 eV higher.", "Counting from the valence-band top, the study from r²SCAN's energies, in the same gap, has (+2/0) at 1.60 eV; (0/−2) at 2.65 eV.", "At a charge of −2, its 4 nearest H (at first 1.85 to 2.24 Å away) move by under 0.05 Å on average. At a charge of 0, one H atom nearby moves 2.6 Å, into the empty site, and then has 1 Os at 1.62 Å and 2 H at 1.78 Å. At a charge of +2, one H atom nearby moves 2.6 Å, into the empty site, and then has 1 Os at 1.63 Å and 2 H at 1.78 to 1.80 Å.", "At a charge of 0 and +2 it has in effect become H on Mg's site beside a vacancy of H. No barrier to that change was calculated, so a plain vacancy may persist, with other levels. Only the nearest neighbours are listed, so longer bonds may be left out.", "The study in r²SCAN has these doubts, which the hybrid hasn't tested. With the Fermi level at the valence-band top, Li on Mg's site and a distant vacancy of Li together cost 2.0 eV less, so there this vacancy may turn into such a pair. With the Fermi level at the valence-band top, Os on Mg's site and a distant vacancy of Os together cost 1.8 eV less, so there this vacancy may turn into such a pair."], "on_the_method": {"known_error": "This sort of defect wasn't checked systematically, but donors' levels deeper than 0.1 eV were 0.3 eV from measured ones on average, and anion vacancies' 0.5 eV."}}, "run_times": {"this_property": ["Our DFT code, HSE06 single point with band energies (40 atoms, 16 k-points, bands at 1 k-point): 35 s on 16 vCPUs (AMD EPYC).", "Our DFT code, r²SCAN single point with band energies (40 atoms, 72 k-points, bands at 4 k-points): 14 s on 4 vCPUs (AMD EPYC).", "Our DFT code, r²SCAN DFPT Γ-point phonons, permittivity and Born charges with their ground state (40 atoms, 50 k-points, further k-points of its own for the field's response): 68 s on 16 vCPUs (AMD EPYC).", "pydefect, finite-size charge corrections, 33 runs: 2 to 4 s each on 4 vCPUs, summing to 1.7 min.", "Its runs, timed or not, include those on the perfect crystal, and the semilocal search for the defect's structures."]}}